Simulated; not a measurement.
{"formula": "LiGaSi2O6", "space_group": "C2/c", "property": "point defect", "of": {"defect": "Sn on Ga's site"}, "method": {"name": "DD-RSH-CAM supercell at one k-point, with the atoms held where r²SCAN left them after a search in PBEsol, and corrected for its size", "program": "VASP 6.6.1, with our DFT code for the band gap and the permittivities, and pydefect 0.10.1 for the correction", "known_error": "Seventeen donors' levels were 0.19 eV from measured ones on average, but the six deeper than 0.1 eV were 0.4 off and the worst 1.7."}, "notes": ["Charges from +1 to −1 were calculated, in a supercell of 80 atoms whose images lie 9.6 Å apart. There, at one mean-value k-point, away from Γ, VASP relaxed eleven defect structures with PBEsol, and then, with r²SCAN, the best at each charge that the defect held. A relaxation stops, often at its first step in the second functional, once it is predicted to gain under 4 meV more in the first or 8 meV in the second, and that gain is counted. One that runs out of steps may have up to 50 meV left. The size correction (after Kumagai and Oba) uses a static permittivity of 7.3 to 9.6 by axis.", "Only the nearest neighbours are listed, so longer bonds may be left out.", "In our tests on nine oxides of Zn, Cd or main-group metals, DD-RSH-CAM's gap was always wider than the measured one, by 0.7 eV on average. So this gap may be too wide, and levels may lie nearer one edge or both than is given.", "The remaining notes are on the crystal's structure and ground state.", "The gap in r²SCAN is typically 20 to 30% too narrow, by our tests."], "caution": "Some of these results are doubtful; see the notes after them.", "structure": {"cell": {"a": 9.563, "b": 8.594, "c": 5.274, "beta": 110.34}, "sites": [["Li", "4e", 0, 0.243, 0.25], ["Ga", "4e", 0, 0.5987, 0.25], ["Si", "8f", 0.2026, 0.0912, 0.7383], ["O", "8f", 0.114, 0.4159, 0.1444], ["O", "8f", 0.133, 0.2616, 0.6707], ["O", "8f", 0.1432, -0.0034, 0.4537]], "relaxed_in": "r²SCAN", "starting_structure": "a measured one from the Crystallography Open Database"}, "values": {"host_band_gap_eV": 8.82, "stable_charges": [1, -1], "transition_levels": [{"charges": "+1/-1", "above_valence_band_eV": 6.7, "below_conduction_band_eV": 2.12}]}, "ground_state": {"method": "r²SCAN", "program": "our DFT code", "energy_above_hull_meV_per_atom": 13, "magnetic_order": "none"}, "notes_on_the_results": {"notes": ["The perfect crystal gains by a distortion that a defect or a carrier set off in another calculation, so it is probably unstable at 0 K, and these numbers are for the undistorted form.", "VASP then ran DD-RSH-CAM on three of the defect's structures and on the perfect cell, with the atoms held. Those are the states that were stable in r²SCAN or might become so, and the hybrid hasn't tested any other charge. The valence-band top is the perfect cell's highest level, moved by r²SCAN's step from its k-point to the true top, and the gap of 8.8 eV is DD-RSH-CAM's by our DFT code. DD-RSH-CAM's share of exact exchange falls from 100% at short range to 34% at long range, which is the inverse of the crystal's electronic permittivity, and is half way between at 0.3 Å.", "As the Fermi level rises through the gap, the defect's charge goes from +1 to −1. (+1/−1) lies 6.70 eV above the valence-band top and 2.12 eV below the conduction-band bottom. It takes more than one electron at once (negative U), and there the charge 0 lies 0.30 eV higher.", "Counting from the valence-band top, the study from r²SCAN's energies, in HSE06's gap of 6.5 eV, has (+1/−1) at 5.07 eV. That puts (+1/−1) 1.45 eV below HSE06's conduction-band bottom.", "At a charge of +1, it has 6 O at 2.01 to 2.11 Å, where Ga had 6 O at 1.90 to 2.09 Å. At a charge of −1, it has 6 O at 2.24 to 2.57 Å, where Ga had 6 O at 1.90 to 2.09 Å.", "At a charge of +1, DD-RSH-CAM leaves a force of 0.7 eV/Å, net of any in the perfect cell, on an atom, so that state might gain up to some tenths of an eV by relaxing.", "Another form of this crystal is 1 meV per atom lower, so this one may be unstable to a distortion that this supercell can't hold."]}, "run_times": {"this_property": ["Our DFT code, r²SCAN DFPT permittivity and Born charges with their ground state (20 atoms, 48 k-points, further k-points of its own for the field's response): 15 s on 16 vCPUs (AMD EPYC).", "Our DFT code, RPA@r²SCAN dielectric matrix at one q-point with its ground state (20 atoms, 3 k-points, 848 empty bands, 150 eV screening cutoff): 9 s on 16 vCPUs (AMD EPYC).", "Our DFT code, DD-RSH-CAM single point (20 atoms, 30 k-points): 39 s on 16 vCPUs (Intel Xeon).", "Our DFT code, DD-RSH-CAM's screened stand-in single point with band energies (20 atoms, 30 k-points, bands at 1 k-point): 56 s on 16 vCPUs (AMD EPYC).", "Our DFT code, r²SCAN single point (20 atoms, 48 k-points): 9 s on 4 vCPUs (AMD EPYC).", "Our DFT code, HSE06 single point with band energies (20 atoms, 30 k-points, bands at 1 k-point): 46 s on 16 vCPUs (AMD EPYC).", "Our DFT code, r²SCAN single point with band energies (20 atoms, 96 k-points, bands at 4 k-points): 13 s on 4 vCPUs (AMD EPYC).", "Our DFT code, r²SCAN DFPT Γ-point phonons, permittivity and Born charges with their ground state (20 atoms, 48 k-points, further k-points of its own for the field's response): 27 s on 16 vCPUs (AMD EPYC).", "pydefect, finite-size charge corrections, 12 runs: 2 to 3 s each on 4 vCPUs, summing to 28 s.", "Its runs, timed or not, include those on the perfect crystal, and the semilocal search for the defect's structures."]}}